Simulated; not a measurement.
{"material": "amorphous SiO₂/largely crystalline HfO₂ with an oxide layer of 50% Be and 50% Mg", "family": "dipole layers between amorphous silica and largely crystalline hafnia", "design": {"dopant": "Mg", "codopant": "Be", "share": 50}, "added_cations_1e14_per_cm2": {"Be": 3.63, "Mg": 3.63}, "method": "Learned potentials made this structure. NEP89 quenched the two films, and PET-MAD relaxed them, and then, with every mass set to 25 u, melted the middle of the stack at 5000 K, held it at 3200 K for 4.5 ps, cooled it to 1400 K in 9 ps and then to 100 K, and relaxed it. r²SCAN at 500 eV (PAW, Γ point, dipole correction) then relaxed it for up to 12 steps, towards 0.12 eV/Å. Atoms tagged 0 stayed where the potentials put them, and those tagged 2 moved as one body. The undoped stacks' and crystalline oxides' values were calculated beforehand in the DFT code, with the same PAW files. A threshold shift is the vacuum step of a blank, which is the same stack with a layer of HfO₂, less this stack's.", "check_against_measurements": "This method missed its check: for six elements, differences between mean shifts were 0.32 V off, where 0.25 was allowed and predicting no change gives 0.44. That supports a large change's direction, and not its size. The other quantities are unchecked. No measured shift was compared for Be.", "limits": "There is no silicon channel, gate metal or fixed charge, and the layer was put at the interface by hand. The potentials have no explicit long-range electrostatics. PET-MAD's energies favour large dipoles more than r²SCAN's do, so it probably exaggerates differences between layers. The slab's free faces can set its gap. The melt's height is fixed by an assumed volume for each oxide, which the added thickness mostly repeats.", "note": "This is one small glass. Its step scatters from glass to glass by 0.6 to 1.2 V, depending on the layer, so only the mean of many is a prediction. A state's shares are as the DFT code divides it among the atoms, and another division would give other shares.", "zero_of_the_shifts": "The blank only adds HfO₂ to HfO₂, which should shift nothing, yet its vacuum step lies 0.26 ± 0.05 V from that of the stack with no layer, for an unknown cause. So the zero of these shifts is unsure by about that much, and those from the blank were mostly more negative than the measured ones. This layer's mean shift is negative from the blank and positive from the stack with no layer, so the calculation doesn't show which way it moves a threshold.", "threshold_shift_of_all_cells_V": {"mean": -0.134, "standard_error": 0.073, "cells": 125, "mean_from_the_stack_with_no_layer": 0.137}, "r2SCAN": {"vacuum_step_hafnia_less_silica_eV": -0.834, "slab_gap_eV": 4.574, "highest_filled_state_shares": {"Si": 0.0, "O": 0.95, "Hf": 0.05, "Mg": 0.0, "Be": 0.0}, "lowest_empty_state_shares": {"Si": 0.0, "O": 0.39, "Hf": 0.6, "Mg": 0.0, "Be": 0.0}, "threshold_shift_V": -1.007, "largest_force_left_eV_per_angstrom": 0.106, "dopants": {"Be": {"effective_coordination_number": 2.93, "oxygen_bond_angstrom": 1.545, "share_of_its_oxygens_on_Si": 0.45, "share_of_its_oxygens_on_Hf": 0.55}, "Mg": {"effective_coordination_number": 4.02, "oxygen_bond_angstrom": 1.991, "share_of_its_oxygens_on_Si": 0.81, "share_of_its_oxygens_on_Hf": 0.12}}, "Si_O_Si_bridges": 41, "oxygens_on_one_Si": 14, "O_O_bonds": 0}, "structure_from_the_learned_potentials": {"cell_angstrom": [10.5, 10.5, 28.0], "elements": "Si O O O O Si Si O O O Si O Si O O Si Si O Si Si O O O O O O O Si O O Si O O O O O O O Si O Si Si O O Si O Si O O O O Si O O O O Si O O O Si O O Si O O Si O O Si Si Si O O O O Hf O O Hf Hf O O O O O Hf O O O O O Hf O O O Hf O O O O O O Hf O O Hf Hf Hf O O O O O Hf O O Hf Hf Hf O O Hf O O Hf O O O O Hf Hf O O Hf O Hf O Hf Hf O Hf Hf O Mg Be O O O O O Mg Be Be O Mg O O Be Mg", "tags": "1111101001001000110101010100110100111100100110101001001000011110010110111121112112111211121211222122111121221212211111122222212121221122221222221111111111111111", "positions_angstrom": [[6.184, 3.268, 14.541], [4.399, 7.908, 12.22], [0.102, 6.654, 13.667], [7.004, 9.575, 12.188], [7.061, 4.531, 15.252], [1.683, 9.349, 6.009], [9.095, 7.057, 9.668], [3.358, 4.165, 8.605], [4.925, 0.256, 5.766], [8.45, 8.487, 10.131], [9.61, 0.079, 6.193], [5.833, 0.377, 8.233], [1.726, 0.748, 11.368], [0.012, 7.313, 8.885], [5.95, 8.423, 5.437], [5.747, 9.278, 8.503], [8.633, 2.161, 10.046], [1.45, 2.35, 11.45], [7.364, 8.308, 6.281], [4.158, 2.015, 11.329], [2.105, 6.207, 7.852], [8.168, 5.657, 13.175], [8.967, 1.576, 6.015], [7.442, 7.231, 15.258], [4.511, 8.769, 7.558], [5.312, 8.755, 10.006], [7.072, 8.589, 7.864], [4.584, 9.181, 5.964], [8.621, 0.622, 10.639], [10.004, 3.017, 10.074], [1.116, 0.447, 8.314], [3.318, 0.625, 11.782], [8.209, 4.13, 6.705], [3.106, 8.949, 5.286], [5.595, 6.164, 13.771], [10.487, 4.387, 12.313], [5.643, 1.396, 11.461], [6.555, 3.451, 12.99], [8.014, 2.541, 6.937], [8.266, 6.064, 8.606], [4.267, 7.18, 13.75], [0.682, 6.831, 7.48], [0.907, 7.991, 6.402], [9.492, 9.218, 12.418], [4.892, 7.261, 10.723], [1.533, 2.036, 8.299], [8.373, 9.62, 11.311], [8.243, 2.182, 8.509], [1.507, 4.842, 10.186], [2.145, 10.183, 7.321], [6.48, 2.259, 6.53], [10.251, 10.262, 13.404], [10.131, 0.107, 7.751], [10.202, 5.732, 6.825], [3.897, 3.417, 11.974], [7.892, 6.78, 6.112], [8.597, 5.654, 7.056], [3.987, 2.076, 7.339], [8.492, 9.428, 5.874], [9.309, 6.236, 11.064], [0.646, 3.697, 10.989], [3.609, 6.563, 9.973], [7.587, 3.087, 10.854], [5.31, 1.259, 6.97], [0.48, 10.253, 5.315], [3.718, 1.898, 9.793], [3.064, 2.584, 8.537], [1.289, 0.091, 9.926], [6.092, 6.271, 10.847], [2.675, 5.5, 9.172], [9.772, 5.843, 12.626], [7.098, 5.977, 14.403], [8.965, 10.381, 17.095], [3.595, 5.266, 18.986], [2.002, 9.26, 20.9], [9.352, 1.139, 13.453], [7.616, 8.672, 16.599], [1.892, 7.983, 16.493], [9.001, 9.26, 20.899], [3.752, 9.144, 16.7], [2.024, 6.591, 18.367], [3.753, 8.933, 22.713], [5.034, 0.474, 16.639], [6.876, 1.944, 15.203], [0.271, 10.488, 18.952], [1.998, 1.287, 20.699], [0.306, 3.935, 17.43], [0.353, 5.283, 19.062], [3.788, 0.449, 19.046], [5.501, 4.008, 20.899], [4.66, 3.362, 14.905], [9.002, 4.011, 20.902], [5.558, 7.003, 18.568], [5.392, 0.082, 13.9], [3.751, 1.24, 22.653], [0.25, 6.493, 22.664], [3.753, 10.372, 21.182], [7.527, 9.967, 15.02], [7.252, 6.491, 22.658], [2.003, 4.011, 20.897], [8.966, 4.95, 17.298], [5.118, 3.208, 18.089], [2.396, 3.091, 17.814], [5.593, 1.273, 18.457], [0.254, 3.682, 22.712], [7.213, 0.17, 19.101], [5.501, 7.787, 22.289], [0.251, 10.374, 21.183], [6.905, 4.306, 17.471], [7.25, 3.682, 22.714], [7.209, 5.341, 19.123], [0.251, 8.935, 22.712], [8.999, 1.288, 20.702], [5.582, 5.755, 17.112], [8.838, 1.098, 15.354], [5.663, 8.554, 17.163], [1.471, 5.44, 16.701], [9.001, 1.26, 18.63], [9.182, 6.61, 18.535], [9.001, 7.788, 22.29], [9.003, 6.539, 20.705], [3.753, 6.491, 22.661], [5.501, 2.536, 22.288], [5.499, 1.286, 20.703], [0.251, 1.241, 22.655], [1.942, 1.305, 18.591], [7.25, 8.933, 22.713], [3.64, 7.896, 18.387], [5.499, 6.534, 20.705], [0.441, 7.834, 18.727], [9.002, 2.536, 22.288], [2.001, 7.788, 22.293], [7.5, 2.394, 17.94], [7.512, 7.775, 18.536], [0.252, 5.126, 21.19], [5.502, 9.258, 20.897], [3.752, 5.125, 21.188], [7.252, 1.24, 22.66], [0.377, 9.223, 17.17], [7.252, 5.123, 21.187], [2.0, 6.539, 20.708], [2.002, 2.536, 22.285], [7.253, 10.374, 21.186], [3.751, 3.682, 22.713], [1.459, 6.609, 15.049], [3.709, 3.902, 18.19], [10.391, 9.97, 14.999], [3.035, 6.136, 13.868], [4.112, 8.294, 14.89], [9.915, 2.44, 16.324], [2.089, 10.48, 17.046], [7.169, 4.906, 11.552], [6.757, 9.955, 13.694], [5.687, 0.72, 15.247], [1.141, 10.484, 12.641], [5.009, 10.008, 12.052], [0.117, 2.504, 18.858], [9.434, 7.777, 16.811], [6.65, 2.432, 11.866], [3.706, 4.334, 13.59]]}, "structure_after_r2SCAN": {"cell_angstrom": [10.5, 10.5, 28.0], "elements": "Si O O O O Si Si O O O Si O Si O O Si Si O Si Si O O O O O O O Si O O Si O O O O O O O Si O Si Si O O Si O Si O O O O Si O O O O Si O O O Si O O Si O O Si O O Si Si Si O O O O Hf O O Hf Hf O O O O O Hf O O O O O Hf O O O Hf O O O O O O Hf O O Hf Hf Hf O O O O O Hf O O Hf Hf Hf O O Hf O O Hf O O O O Hf Hf O O Hf O Hf O Hf Hf O Hf Hf O Mg Be O O O O O Mg Be Be O Mg O O Be Mg", "tags": "1111101001001000110101010100110100111100100110101001001000011110010110111121112112111211121211222122111121221212211111122222212121221122221222221111111111111111", "positions_angstrom": [[6.299, 3.2, 14.492], [4.485, 7.852, 12.197], [0.203, 6.601, 13.596], [7.081, 9.552, 12.146], [7.196, 4.448, 15.186], [1.683, 9.349, 6.009], [9.104, 7.039, 9.66], [3.358, 4.165, 8.605], [4.925, 0.256, 5.766], [8.457, 8.463, 10.097], [9.61, 0.079, 6.193], [5.833, 0.377, 8.233], [1.799, 0.698, 11.345], [0.012, 7.313, 8.885], [5.95, 8.423, 5.437], [5.747, 9.278, 8.503], [8.693, 2.138, 10.026], [1.485, 2.293, 11.461], [7.364, 8.308, 6.281], [4.212, 1.99, 11.306], [2.105, 6.207, 7.852], [8.248, 5.609, 13.132], [8.967, 1.576, 6.015], [7.548, 7.152, 15.224], [4.511, 8.769, 7.558], [5.327, 8.746, 10.003], [7.072, 8.589, 7.864], [4.584, 9.181, 5.964], [8.69, 0.596, 10.602], [10.074, 2.971, 10.031], [1.116, 0.447, 8.314], [3.396, 0.588, 11.744], [8.209, 4.13, 6.705], [3.106, 8.949, 5.286], [5.703, 6.082, 13.715], [10.506, 4.32, 12.291], [5.706, 1.386, 11.39], [6.592, 3.43, 12.934], [8.014, 2.541, 6.937], [8.266, 6.064, 8.606], [4.383, 7.103, 13.708], [0.682, 6.831, 7.48], [0.907, 7.991, 6.402], [9.587, 9.15, 12.329], [4.929, 7.232, 10.689], [1.533, 2.036, 8.299], [8.442, 9.597, 11.271], [8.243, 2.182, 8.509], [1.531, 4.818, 10.195], [2.145, 10.183, 7.321], [6.48, 2.259, 6.53], [10.371, 10.151, 13.338], [10.131, 0.107, 7.751], [10.202, 5.732, 6.825], [3.947, 3.385, 11.964], [7.892, 6.78, 6.112], [8.597, 5.654, 7.056], [3.987, 2.076, 7.339], [8.492, 9.428, 5.874], [9.346, 6.196, 11.031], [0.691, 3.641, 10.981], [3.62, 6.56, 9.963], [7.671, 3.077, 10.842], [5.31, 1.259, 6.97], [0.48, 10.253, 5.315], [3.72, 1.897, 9.787], [3.064, 2.584, 8.537], [1.327, 0.06, 9.906], [6.134, 6.24, 10.76], [2.675, 5.5, 9.172], [9.834, 5.798, 12.581], [7.196, 5.907, 14.371], [9.139, 10.284, 16.998], [3.776, 5.151, 18.872], [2.193, 9.142, 20.792], [9.508, 1.051, 13.386], [7.778, 8.602, 16.546], [2.063, 7.887, 16.414], [9.192, 9.142, 20.791], [3.92, 9.067, 16.656], [2.2, 6.478, 18.27], [3.943, 8.816, 22.605], [5.179, 0.402, 16.56], [7.004, 1.866, 15.102], [0.45, 10.383, 18.848], [2.189, 1.169, 20.591], [0.48, 3.824, 17.325], [0.539, 5.166, 18.954], [3.97, 0.308, 18.934], [5.692, 3.89, 20.791], [4.787, 3.274, 14.911], [9.193, 3.894, 20.794], [5.727, 6.901, 18.478], [5.478, 0.041, 13.842], [3.942, 1.123, 22.545], [0.441, 6.375, 22.555], [3.944, 10.255, 21.074], [7.654, 9.884, 14.942], [7.442, 6.374, 22.55], [2.193, 3.894, 20.789], [9.144, 4.836, 17.199], [5.306, 3.098, 18.025], [2.592, 2.979, 17.714], [5.782, 1.165, 18.373], [0.445, 3.564, 22.604], [7.404, 0.054, 18.989], [5.692, 7.669, 22.181], [0.441, 10.257, 21.075], [7.07, 4.195, 17.391], [7.441, 3.564, 22.606], [7.398, 5.22, 19.021], [0.441, 8.817, 22.604], [9.19, 1.17, 20.594], [5.759, 5.659, 17.019], [8.97, 1.012, 15.275], [5.83, 8.495, 17.131], [1.641, 5.335, 16.592], [9.188, 1.158, 18.53], [9.359, 6.496, 18.427], [9.192, 7.67, 22.181], [9.193, 6.421, 20.597], [3.944, 6.374, 22.553], [5.692, 2.418, 22.18], [5.69, 1.169, 20.594], [0.442, 1.124, 22.547], [2.128, 1.2, 18.489], [7.44, 8.815, 22.605], [3.804, 7.787, 18.31], [5.69, 6.417, 20.597], [0.613, 7.718, 18.632], [9.192, 2.418, 22.18], [2.191, 7.671, 22.184], [7.679, 2.266, 17.803], [7.69, 7.654, 18.446], [0.443, 5.009, 21.082], [5.693, 9.14, 20.788], [3.943, 5.007, 21.079], [7.443, 1.122, 22.551], [0.546, 9.115, 17.084], [7.443, 5.006, 21.079], [2.191, 6.421, 20.6], [2.192, 2.418, 22.176], [7.444, 10.256, 21.077], [3.942, 3.564, 22.604], [1.566, 6.548, 14.975], [3.899, 3.797, 18.068], [10.518, 9.845, 14.922], [3.147, 6.066, 13.812], [4.293, 8.21, 14.849], [10.082, 2.337, 16.219], [2.248, 10.389, 16.941], [7.22, 4.897, 11.513], [6.837, 9.902, 13.653], [5.779, 0.693, 15.171], [1.268, 10.359, 12.591], [5.091, 9.974, 12.003], [0.303, 2.4, 18.751], [9.597, 7.677, 16.716], [6.709, 2.416, 11.814], [3.819, 4.255, 13.615]]}, "run_times": ["melt and quench of 2 cells with the learned potential PET-MAD, 64 runs (160 atoms): 2,148 to 7,943 s each on 4 vCPUs (AMD EPYC, Intel Xeon).", "r²SCAN relaxation, 126 runs (160 atoms): 101 to 791 s each on 16 vCPUs (AMD EPYC, Intel Xeon).", "HSE06 single point, 4 runs (160 atoms): 426 to 880 s each on 16 vCPUs (AMD EPYC, Intel Xeon)."]}